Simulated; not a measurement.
{"formula": "C2H5Cd2N5O8S2", "space_group": "P-1", "property": "electric field gradients and quadrupole couplings", "method": {"name": "r²SCAN+rVV10", "program": "dft", "known_error": "In our tests on 74 crystals, 83 quadrupole couplings of various elements lay typically 10% from the measured ones, and within 25% four times in five, though small ones can be far off."}, "notes": ["The gradients are for atoms at rest. Vzz is the tensor's principal value of largest size. A coupling is the size of eQVzz/h, for the isotope's tabulated quadrupole moment Q (Stone, IAEA, INDC(NDS)-0833, 2021). A site's number counts its element's sites in the structure's order.", "Our tests had no ²H, and no ¹⁴N in a molecule. Where water or a CH₃, NH₃ or NH₄ group turns, a measured coupling is an average, and can be far smaller.", "The remaining notes are on the crystal's structure and ground state.", "The gap in r²SCAN+rVV10 is typically 20 to 30% too narrow, by our tests."], "caution": "Some of these results are doubtful; see the notes after them.", "structure": {"cell": {"a": 6.623, "b": 9.181, "c": 9.653, "alpha": 65.75, "beta": 72.8, "gamma": 70.84}, "sites": [["Cd", "2i", 0.1301, 0.2143, 0.3972], ["Cd", "2i", 0.3258, 0.3976, 0.6612], ["C", "2i", 0.2448, 0.0946, 0.9769], ["C", "2i", 0.2434, 0.3044, 0.0245], ["O", "2i", 0.0153, 0.7595, 0.3551], ["O", "2i", 0.046, 0.5006, 0.3319], ["O", "2i", 0.1957, 0.963, 0.5727], ["O", "2i", 0.2386, 0.6772, 0.6358], ["O", "2i", 0.2694, 0.6828, 0.1431], ["O", "2i", 0.3426, 0.5372, 0.4009], ["O", "2i", 0.4863, 0.8226, 0.4169], ["O", "2i", 0.4909, 0.2312, 0.3188], ["N", "2i", 0.1864, 0.0629, 0.1297], ["N", "2i", 0.1834, 0.1978, 0.1618], ["N", "2i", 0.26, 0.9936, 0.9049], ["N", "2i", 0.258, 0.4568, 0.9972], ["N", "2i", 0.2825, 0.2462, 0.9075], ["H", "2i", 0.1155, 0.9719, 0.2114], ["H", "2i", 0.263, 0.8741, 0.9707], ["H", "2i", 0.2389, 0.4933, 0.0866], ["H", "2i", 0.3338, 0.0206, 0.7924], ["H", "2i", 0.3594, 0.5086, 0.9011], ["S", "2i", 0.1687, 0.6239, 0.3055], ["S", "2i", 0.3619, 0.8079, 0.5757]], "relaxed_in": "r²SCAN+rVV10", "starting_structure": "a measured one from the Crystallography Open Database"}, "values": {"sites": {"Cd1": {"Vzz_1e21_V_per_m2": 6.28, "asymmetry": 0.88}, "Cd2": {"Vzz_1e21_V_per_m2": -10.4, "asymmetry": 0.87}, "C1": {"Vzz_1e21_V_per_m2": 1.51, "asymmetry": 0.68}, "C2": {"Vzz_1e21_V_per_m2": 1.37, "asymmetry": 0.62}, "O1": {"Vzz_1e21_V_per_m2": 13.4, "asymmetry": 0.04, "isotope": "17O", "quadrupole_coupling_size_MHz": 8.27, "highest_NQR_line_MHz": 2.48}, "O2": {"Vzz_1e21_V_per_m2": 13.6, "asymmetry": 0.35, "isotope": "17O", "quadrupole_coupling_size_MHz": 8.43, "highest_NQR_line_MHz": 2.47}, "O3": {"Vzz_1e21_V_per_m2": 13.9, "asymmetry": 0.16, "isotope": "17O", "quadrupole_coupling_size_MHz": 8.62, "highest_NQR_line_MHz": 2.57}, "O4": {"Vzz_1e21_V_per_m2": 14.0, "asymmetry": 0.27, "isotope": "17O", "quadrupole_coupling_size_MHz": 8.66, "highest_NQR_line_MHz": 2.56}, "O5": {"Vzz_1e21_V_per_m2": 12.9, "asymmetry": 0.04, "isotope": "17O", "quadrupole_coupling_size_MHz": 7.96, "highest_NQR_line_MHz": 2.39}, "O6": {"Vzz_1e21_V_per_m2": 14.0, "asymmetry": 0.35, "isotope": "17O", "quadrupole_coupling_size_MHz": 8.66, "highest_NQR_line_MHz": 2.54}, "O7": {"Vzz_1e21_V_per_m2": 13.7, "asymmetry": 0.23, "isotope": "17O", "quadrupole_coupling_size_MHz": 8.48, "highest_NQR_line_MHz": 2.52}, "O8": {"Vzz_1e21_V_per_m2": 13.5, "asymmetry": 0.18, "isotope": "17O", "quadrupole_coupling_size_MHz": 8.39, "highest_NQR_line_MHz": 2.5}, "N1": {"Vzz_1e21_V_per_m2": -9.81, "asymmetry": 0.6, "Vzz_axis": "at 85° to the line to its nearest atom, an H", "isotope": "14N", "quadrupole_coupling_size_MHz": 4.85, "highest_NQR_line_MHz": 4.37}, "N2": {"Vzz_1e21_V_per_m2": 9.83, "asymmetry": 0.3, "Vzz_axis": "at 58° to its shortest bond (to C)", "isotope": "14N", "quadrupole_coupling_size_MHz": 4.86, "highest_NQR_line_MHz": 4.01}, "N3": {"Vzz_1e21_V_per_m2": -8.59, "asymmetry": 0.41, "Vzz_axis": "at 81° to the line to its nearest atom, an H", "isotope": "14N", "quadrupole_coupling_size_MHz": 4.25, "highest_NQR_line_MHz": 3.62}, "N4": {"Vzz_1e21_V_per_m2": -9.51, "asymmetry": 0.28, "Vzz_axis": "at 79° to the line to its nearest atom, an H", "isotope": "14N", "quadrupole_coupling_size_MHz": 4.7, "highest_NQR_line_MHz": 3.85}, "N5": {"Vzz_1e21_V_per_m2": 5.57, "asymmetry": 0.31, "Vzz_axis": "at 37° to its shortest bond (to C)", "isotope": "14N", "quadrupole_coupling_size_MHz": 2.75, "highest_NQR_line_MHz": 2.28}, "H1": {"Vzz_1e21_V_per_m2": 3.21, "asymmetry": 0.21, "isotope": "2H", "quadrupole_coupling_size_MHz": 0.222, "highest_NQR_line_MHz": 0.178}, "H2": {"Vzz_1e21_V_per_m2": 3.32, "asymmetry": 0.18, "isotope": "2H", "quadrupole_coupling_size_MHz": 0.229, "highest_NQR_line_MHz": 0.182}, "H3": {"Vzz_1e21_V_per_m2": 3.63, "asymmetry": 0.17, "isotope": "2H", "quadrupole_coupling_size_MHz": 0.251, "highest_NQR_line_MHz": 0.199}, "H4": {"Vzz_1e21_V_per_m2": 3.52, "asymmetry": 0.18, "isotope": "2H", "quadrupole_coupling_size_MHz": 0.243, "highest_NQR_line_MHz": 0.193}, "H5": {"Vzz_1e21_V_per_m2": 3.7, "asymmetry": 0.2, "isotope": "2H", "quadrupole_coupling_size_MHz": 0.256, "highest_NQR_line_MHz": 0.205}, "S1": {"Vzz_1e21_V_per_m2": -2.32, "asymmetry": 0.55, "isotope": "33S", "quadrupole_coupling_size_MHz": 3.89, "highest_NQR_line_MHz": 2.04}, "S2": {"Vzz_1e21_V_per_m2": -1.02, "asymmetry": 0.74, "isotope": "33S", "quadrupole_coupling_size_MHz": 1.71, "highest_NQR_line_MHz": 0.928}}}, "ground_state": {"method": "r²SCAN+rVV10", "program": "dft", "energy_above_hull_meV_per_atom": 81, "magnetic_order": "none"}, "notes_on_the_results": {"notes": ["By Löwdin's projections, N1's p orbital along the axis of Vzz holds 1.60 electrons, and the two across it 1.17 each on average; N2's p orbital along the axis of Vzz holds 0.99 electrons, and the two across it 1.49 each on average; N4's p orbital along the axis of Vzz holds 1.72 electrons, and the two across it 1.27 each on average. These counts move charge from anions to cations, so they compare only between sites with like neighbours, and to about 0.03 electron. In our tests such counts followed large changes of a gradient, but not always those of about 10%.", "Where the asymmetry is near 1, Vzz's sign and axis say little."]}, "run_times": {"this_property": ["r²SCAN+rVV10 single point with electric field gradients (48 atoms, 80 k-points): 26 s on 16 vCPUs (AMD EPYC).", "r²SCAN+rVV10 single point (48 atoms, 80 k-points): 45 s on 16 vCPUs (AMD EPYC).", "Together these used 19 vCPU-minutes."]}}